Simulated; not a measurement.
{"formula": "La3SbS6", "space_group": "Cmc2_1", "property": "electric field gradients and quadrupole couplings", "method": {"name": "r²SCAN+rVV10", "program": "dft", "known_error": "In our tests on 74 crystals, 83 quadrupole couplings of various elements lay typically 10% from the measured ones, and within 25% four times in five, though small ones can be far off."}, "notes": ["The gradients are for atoms at rest. Vzz is the tensor's principal value of largest size. A coupling is the size of eQVzz/h, for the isotope's tabulated quadrupole moment Q (Stone, IAEA, INDC(NDS)-0833, 2021). A site's number counts its element's sites in the structure's order.", "Spin–orbit coupling is left out, which can move the gradients at and beside Sb. In our tests it moved some heavy elements' by next to nothing, and Bi's in Bi₂Se₃ by over half.", "The remaining notes are on the crystal's structure and ground state.", "The gap in r²SCAN+rVV10 is typically 20 to 30% too narrow, by our tests."], "values": {"sites": {"La1": {"Vzz_1e21_V_per_m2": -6.77, "asymmetry": 0.07, "isotope": "139La", "quadrupole_coupling_size_MHz": 33.7, "highest_NQR_line_MHz": 7.22}, "La2": {"Vzz_1e21_V_per_m2": -9.78, "asymmetry": 0.78, "isotope": "139La", "quadrupole_coupling_size_MHz": 48.7, "highest_NQR_line_MHz": 9.75}, "Sb": {"Vzz_1e21_V_per_m2": -11.3, "asymmetry": 0.57, "Vzz_axis": "at 46° to its shortest bond (to S)", "isotope": "121Sb", "quadrupole_coupling_size_MHz": 149, "highest_NQR_line_MHz": 42.3}, "S1": {"Vzz_1e21_V_per_m2": 5.48, "asymmetry": 0.18, "isotope": "33S", "quadrupole_coupling_size_MHz": 9.19, "highest_NQR_line_MHz": 4.62}, "S2": {"Vzz_1e21_V_per_m2": 6.57, "asymmetry": 0.2, "isotope": "33S", "quadrupole_coupling_size_MHz": 11.0, "highest_NQR_line_MHz": 5.55}, "S3": {"Vzz_1e21_V_per_m2": 12.4, "asymmetry": 0.24, "isotope": "33S", "quadrupole_coupling_size_MHz": 20.8, "highest_NQR_line_MHz": 10.5}, "S4": {"Vzz_1e21_V_per_m2": -0.78, "asymmetry": 0.35, "isotope": "33S", "quadrupole_coupling_size_MHz": 1.31, "highest_NQR_line_MHz": 0.667}}}, "structure": {"cell": {"a": 11.065, "b": 13.846, "c": 7.078}, "sites": [["La", "4a", 0, 0.0998, 0], ["La", "8b", 0.186, 0.3979, 0.0814], ["Sb", "4a", 0, 0.326, 0.6091], ["S", "4a", 0, 0.2699, 0.2306], ["S", "4a", 0, 0.4849, 0.8358], ["S", "8b", 0.162, 0.2412, 0.7846], ["S", "8b", 0.1638, 0.024, 0.2892]], "relaxed_in": "r²SCAN+rVV10", "starting_structure": "a calculated one from the Alexandria database"}, "ground_state": {"method": "r²SCAN+rVV10", "program": "dft", "energy_above_hull_meV_per_atom": 49, "magnetic_order": "none"}, "notes_on_the_results": {"notes": ["By Löwdin's projections, Sb's p orbital along the axis of Vzz holds 0.84 electrons, and the two across it 0.75 each on average. These counts move charge from anions to cations, so they compare only between sites with like neighbours, and to about 0.03 electron. In our tests an imbalance of under 0.2 electron followed the gradient poorly."]}, "run_times": {"this_property": ["r²SCAN+rVV10 single point with electric field gradients (20 atoms, 90 k-points): 22 s on 16 vCPUs (AMD EPYC).", "r²SCAN+rVV10 single point (20 atoms, 90 k-points): 33 s on 16 vCPUs (AMD EPYC).", "Together these used 15 vCPU-minutes."]}}